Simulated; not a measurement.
{"material": "amorphous AlN", "defect": "Nb in place of Al", "method": "These results are calculated by density functional theory, in the hybrid HSE06 unless a key names another functional. The film is modelled by 6 periodic cells, with no surface, which were chosen from 12 for a low energy and a wide gap. First the learned potential PET-MAD-S 1.6 quenched them from the melt at about 100 K/ps, with springs to keep hot anions from pairing. r²SCAN then aged each by keeping whichever of over 100 local disturbances lowered it, and r²SCAN+rVV10 relaxed it to zero stress. Plain r²SCAN then relaxed its atoms once more. Each site is a random Al atom of a cell. The film only relaxes about the defect, and isn't melted or annealed with it, so an impurity that was there during growth may be bonded otherwise. Our plane-wave PAW DFT code relaxed each charge at fixed volume and spin, first in r²SCAN (500 eV) from distorted starts and from the neighbouring charges' structures, and then in HSE06 (450 eV) from the best of those, at the k-point (¼, ¼, ¼), with Γ too for the band edges. Spin–orbit coupling and zero-point motion are left out. Charged cells have Kumagai and Oba's correction, and vertical levels that of Gake et al., both in our own code, with the film's dielectric constants from perturbation theory in r²SCAN, at Γ in one to three of its cells.", "known_error": "In our tests, mostly on vacancies, H and main-group guests in oxides and nitrides, a site's thermodynamic level in HSE06 moved by 0.05 eV in VASP at the same structures (root mean square), by 0.2 in a cell four times as large, and by 0.2 with 60% more starts, which moved a mean of six sites by 0.1. Most hardly moved, and a few by 1 eV or more. Those starts moved HSE06's vertical levels by 0.4 eV, and formation energies in both HSE06 and r²SCAN by 0.2, apart from two sites in Si₃N₄. Where we compared them, HSE06's gaps of such cells lay from about 1.5 eV under measured ones (SiO₂ and AlN) to about 1 over (Nb₂O₅), so whether a level near an edge is in a real film's gap isn't settled.", "check_against_measurements": "We found no measured level of an identified defect in an amorphous nitride. In HSE06, eleven vertical levels in amorphous oxides were 0.9 eV from measured absorption, photoemission and detrapping energies (root mean square), which misses our bar of 0.6, though an absorption also has the attraction that these leave out. The error in a change was 1.2 eV, against 2.1 for predicting none. HSE06's thermodynamic levels in two silicate glasses failed against redox potentials in melts: under 80% of pairs were in order, and changes were worse than predicting none. A melt compensates each charge and these cells don't, and the errors follow the defect's charge, by about 1 eV for each unit.", "definitions": "A level is the Fermi level at which two relaxed charges are equal in energy, whatever barrier lies between them. A vertical level keeps the atoms of its first charge, and has no attraction between electron and hole. Each method's edges are its own highest filled and lowest empty levels of the same cell with nothing added. They can be tail states, and they and the film's own traps can lie on the miscoordinated atoms that a fast quench leaves. U is the level at which a charge gains an electron less that at which it loses one. It is given only at sites where every carrier is on or beside the defect, and the spin on the Nb changes in both steps with no bond between anions made or broken, so its mean needn't be the difference of the mean levels. A carrier counts as spread if under about half of it lies in a sphere of 15 atoms' volume. So small a cell can't hold a shallow, hydrogen-like state. A state with no unpaired electron is spin-restricted. Each method has its own state of each charge, which is the lowest that it found, except that one with a spread carrier has to be 0.7 eV lower to count, and one with a carrier trapped elsewhere 0.5 eV. Charges that weren't tried can be lower, as the film itself can trap further carriers. A bond is any contact within 0.45 Å of the covalent radii's sum that no third atom bridges at over 80°. Formation energies have the Fermi level at the method's own valence edge, and exchange atoms with bcc Nb and fcc Al. They leave out what the glass itself gained, where undoing the defect shows a gain. If the Nb held all the change, its formal valence would be the charge plus 3. An atom's spin or share is that in its Voronoi cell.", "charges_tried": ["+2", "+1", "0", "−1"], "site": "1 of 6", "place_angstrom": [6.74, 2.03, 1.72], "bonds_of_the_Al_that_was_there_in_r2scan": "N at 1.84, N at 1.91, N at 1.92, N at 1.97 Å", "the_host_cells_atoms_by_number_of_bonds_in_r2scan": {"Al": {"3": 3, "4": 49, "5": 2}, "N": {"3": 2, "4": 51, "5": 1}}, "structure_before_relaxing_made_from_the_r2scan_host": {"lattice_angstrom": [[10.972, -0.127, -0.09], [-0.129, 10.337, -0.141], [-0.092, -0.14, 10.443]], "positions_angstrom": {"Al1": [5.47, 5.63, 4.34], "Al2": [7.01, 1.34, 4.86], "Al3": [10.19, 6.32, 4.29], "Al4": [3.84, 8.6, 9.27], "Al5": [10.75, 4.83, 9.37], "Al6": [0.8, 8.57, 9.4], "Al7": [9.38, 4.44, 1.67], "Al8": [1.65, 6.93, 5.14], "Al9": [2.84, 5.23, 2.66], "Al10": [7.05, 6.81, 0.55], "Al11": [7.99, 4.62, 7.83], "Al12": [0.64, 9.15, 3.95], "Al13": [5.4, 4.92, 1.94], "Al14": [9.89, 7.21, 7.39], "Al15": [7.62, 1.52, 7.86], "Al16": [5.3, 0.27, 7.46], "Al17": [8.82, 9.22, 3.79], "Al18": [3.38, 9.88, 4.87], "Al19": [5.1, 5.78, 8.97], "Al20": [0.51, 3.76, 3.93], "Al21": [2.85, 6.71, 0.05], "Al22": [0.71, 2.56, 0.64], "Al23": [5.67, 0.58, 10.02], "Al24": [2.01, 1.23, 3.03], "Al25": [10.78, 9.93, 0.9], "Al26": [3.81, 2.55, 0.87], "Al27": [4.61, 7.52, 6.63], "Al28": [10.83, 4.55, 6.49], "Al29": [7.0, 8.49, 8.48], "Al30": [8.34, 4.03, 4.35], "Al31": [1.98, 2.13, 6.27], "Al32": [9.34, 7.15, -0.18], "Al33": [4.79, 7.89, 2.25], "Al34": [5.08, 0.34, 2.57], "Al35": [6.36, 3.67, 9.68], "Al36": [7.57, 9.3, 1.2], "Al37": [2.52, 3.76, 8.76], "Al38": [2.58, 9.75, 1.14], "Al39": [0.64, 7.19, 1.79], "Al40": [4.37, 2.76, 3.86], "Al41": [7.81, 6.54, 2.83], "Al42": [3.14, 4.66, 5.68], "Al43": [10.6, 0.41, 8.47], "Al44": [9.1, 2.41, 10.29], "Al45": [0.74, 9.64, 6.51], "Al46": [8.67, 9.6, 6.28], "Al47": [2.26, 6.15, 7.94], "Al48": [7.73, 6.75, 5.73], "Al49": [2.4, 0.83, 9.16], "Al50": [5.85, 8.85, 4.79], "Al51": [9.99, 1.54, 5.62], "Al52": [9.47, 1.6, 2.7], "Al53": [5.18, 3.38, 6.76], "N54": [8.71, 6.1, 1.23], "N55": [3.77, 8.3, 0.71], "N56": [3.51, 0.99, 1.84], "N57": [4.13, 0.13, 9.01], "N58": [1.88, 8.89, 5.3], "N59": [8.19, 7.98, 7.05], "N60": [5.94, 7.04, 5.39], "N61": [6.19, 1.79, 6.59], "N62": [10.28, 0.98, 10.23], "N63": [6.8, 0.02, 8.61], "N64": [6.06, 4.54, 7.99], "N65": [1.33, 0.89, 7.56], "N66": [0.32, 3.02, 5.7], "N67": [9.24, 0.91, 7.22], "N68": [8.5, 4.9, 6.07], "N69": [7.76, 8.08, 10.09], "N70": [6.0, 5.39, 0.2], "N71": [1.4, 10.07, 10.19], "N72": [8.68, 7.36, 4.2], "N73": [1.93, 4.93, 4.28], "N74": [0.96, 4.72, 8.14], "N75": [0.52, 7.38, 3.55], "N76": [1.17, 9.91, 2.4], "N77": [2.24, 7.64, 8.94], "N78": [10.5, 3.85, 0.26], "N79": [7.4, 9.87, 4.85], "N80": [2.93, 1.44, 4.68], "N81": [0.0, 6.48, 6.11], "N82": [4.41, 6.22, 2.89], "N83": [2.27, 2.5, 10.09], "N84": [6.92, 4.95, 3.31], "N85": [10.84, 8.04, 0.34], "N86": [8.68, 2.14, 4.41], "N87": [3.38, 5.31, 9.24], "N88": [8.44, 2.71, 1.56], "N89": [4.63, 9.35, 6.15], "N90": [3.94, 3.73, 2.26], "N91": [9.92, 4.64, 3.47], "N92": [5.26, 7.59, 8.43], "N93": [9.4, 5.9, 8.72], "N94": [4.79, 4.11, 5.09], "N95": [5.9, 1.79, 3.42], "N96": [3.23, 3.27, 7.09], "N97": [8.01, 3.02, 8.94], "N98": [3.1, 6.41, 6.32], "N99": [10.26, 9.9, 5.0], "N100": [9.12, 10.03, 2.12], "N101": [0.51, 2.34, 2.6], "N102": [4.54, 9.26, 3.49], "N103": [6.39, 0.22, 1.23], "N104": [1.79, 5.93, 1.28], "N105": [6.67, 7.82, 2.07], "N106": [5.6, 2.51, 0.18], "N107": [10.71, 8.84, 7.85], "Nb108": [6.74, 2.03, 1.72]}}, "gap_in_hse06_ev": 3.72, "gap_in_r2scan_ev": 2.96, "levels": [{"charges": "+2/+1", "above_valence_edge_in_hse06_ev": 1.17, "below_conduction_edge_in_hse06_ev": 2.55, "above_valence_edge_in_r2scan_ev": 0.64}, {"charges": "+1/0", "above_valence_edge_in_hse06_ev": 2.52, "below_conduction_edge_in_hse06_ev": 1.2, "above_valence_edge_in_r2scan_ev": 1.98}, {"charges": "0/−1", "above_valence_edge_in_hse06_ev": 3.67, "below_conduction_edge_in_hse06_ev": 0.06, "above_valence_edge_in_r2scan_ev": 3.05}], "vertical_levels": [{"from_charge": "+2", "to_charge": "+1", "above_valence_edge_in_hse06_ev": 2.03, "below_conduction_edge_in_hse06_ev": 1.7}, {"from_charge": "+1", "to_charge": "+2", "above_valence_edge_in_hse06_ev": 0.44, "below_conduction_edge_in_hse06_ev": 3.29}, {"from_charge": "+1", "to_charge": "0", "above_valence_edge_in_hse06_ev": 3.29, "below_conduction_edge_in_hse06_ev": 0.43}, {"from_charge": "0", "to_charge": "+1", "above_valence_edge_in_hse06_ev": 1.73, "below_conduction_edge_in_hse06_ev": 2.0}, {"from_charge": "0", "to_charge": "−1", "above_valence_edge_in_hse06_ev": 4.38, "below_conduction_edge_in_hse06_ev": -0.66, "notes_on_hse06": ["Here it lies within the conduction band."]}, {"from_charge": "−1", "to_charge": "0", "above_valence_edge_in_hse06_ev": 2.91, "below_conduction_edge_in_hse06_ev": 0.82}], "u_by_charge_in_hse06_ev": {"+1": 1.35, "0": 1.14}, "states_in_hse06": [{"charge": "+2", "unpaired_electrons": 0, "lowest_of_the_charges_tried_at_fermi_levels": "below 1.17 eV", "formation_energy_in_r2scan_ev": -0.11, "correction_included_in_hse06_ev": 1.14, "bonds_of_the_added_Nb": "N at 1.90, N at 1.97, N at 2.01, N at 2.02, Al at 3.01 Å", "other_minima": [{"uncorrected_energy_over_this_in_hse06_ev": 0.9, "unpaired_electrons": 2, "carriers": "some trapped elsewhere in the film"}], "unpaired_electrons_tried_in_either_method": [0, 2], "starts": {"HSE06": 2, "r²SCAN": 9}, "largest_force_ev_per_angstrom": 0.038, "relaxed_positions_of_atoms_that_moved_over_0.15_angstrom": {"N95": [5.84, 1.74, 3.55], "Nb108": [6.62, 2.27, 1.83]}}, {"charge": "+1", "unpaired_electrons": 1, "carriers": "on or beside the defect", "lowest_of_the_charges_tried_at_fermi_levels": "above 1.17 eV and below 2.52 eV", "formation_energy_in_r2scan_ev": 0.53, "correction_included_in_hse06_ev": 0.37, "bonds_of_the_added_Nb": "N at 1.92, N at 2.00, N at 2.16, N at 2.16, N at 2.79, Al at 2.88 Å", "atoms_with_most_spin": [{"atom": "Nb108", "spin": 0.73}], "unpaired_electrons_tried_in_either_method": [1], "starts": {"HSE06": 1, "r²SCAN": 9}, "largest_force_ev_per_angstrom": 0.012, "relaxed_positions_of_atoms_that_moved_over_0.15_angstrom": {"N95": [5.8, 1.73, 3.6], "Nb108": [6.7, 2.39, 1.95]}}, {"charge": "0", "unpaired_electrons": 0, "carriers": "on or beside the defect", "lowest_of_the_charges_tried_at_fermi_levels": "above 2.52 eV and below 3.67 eV", "formation_energy_in_r2scan_ev": 2.51, "bonds_of_the_added_Nb": "N at 1.94, N at 2.01, N at 2.27, N at 2.27, Al at 2.69, N at 2.76 Å", "other_minima": [{"uncorrected_energy_over_this_in_hse06_ev": 0.22, "unpaired_electrons": 2}], "unpaired_electrons_tried_in_either_method": [0, 2], "starts": {"HSE06": 2, "r²SCAN": 11}, "largest_force_ev_per_angstrom": 0.003, "relaxed_positions_of_atoms_that_moved_over_0.15_angstrom": {"Al13": [5.39, 4.78, 1.82], "Al40": [4.23, 2.74, 3.92], "N88": [8.59, 2.76, 1.57], "N95": [5.77, 1.73, 3.63], "Nb108": [6.73, 2.46, 2.02]}}, {"charge": "−1", "unpaired_electrons": 1, "carriers": "on or beside the defect", "lowest_of_the_charges_tried_at_fermi_levels": "above 3.67 eV", "formation_energy_in_r2scan_ev": 5.57, "correction_included_in_hse06_ev": -0.01, "bonds_of_the_added_Nb": "N at 1.99, N at 2.11, N at 2.27, N at 2.32, Al at 2.62 Å", "atoms_with_most_spin": [{"atom": "Nb108", "spin": 0.74}], "other_minima": [{"uncorrected_energy_over_this_in_hse06_ev": -0.26, "unpaired_electrons": 1, "carriers": "some trapped elsewhere in the film"}, {"uncorrected_energy_over_this_in_hse06_ev": -0.11, "unpaired_electrons": 3, "carriers": "some trapped elsewhere in the film"}], "unpaired_electrons_tried_in_either_method": [1, 3], "starts": {"HSE06": 3, "r²SCAN": 13}, "largest_force_ev_per_angstrom": 0.016, "relaxed_positions_of_atoms_that_moved_over_0.15_angstrom": {"Al13": [5.36, 4.71, 1.79], "N68": [8.66, 4.85, 6.15], "N82": [4.48, 6.11, 2.79], "N84": [7.08, 4.92, 3.46], "N88": [8.64, 2.79, 1.61], "N90": [3.74, 3.63, 2.27], "N95": [5.76, 1.68, 3.63], "N106": [5.46, 2.51, 0.02], "Nb108": [6.7, 2.46, 1.91]}}]}